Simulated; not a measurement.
{"material": "amorphous SiO₂/largely crystalline HfO₂ with an oxide layer of 75% Nb and 25% Mo", "family": "dipole layers between amorphous silica and largely crystalline hafnia", "design": {"dopant": "Mo", "codopant": "Nb", "share": 75}, "added_cations_1e14_per_cm2": {"Mo": 1.81, "Nb": 5.44}, "method": "Learned potentials made this structure. NEP89 quenched the two films, and PET-MAD relaxed them, and then, with every mass set to 25 u, melted the middle of the stack at 5000 K, held it at 3200 K for 4.5 ps, cooled it to 1400 K in 9 ps and then to 100 K, and relaxed it. r²SCAN at 500 eV (PAW, Γ point, dipole correction) then relaxed it for up to 12 steps, towards 0.12 eV/Å. Atoms tagged 0 stayed where the potentials put them, and those tagged 2 moved as one body. The undoped stacks' and crystalline oxides' values were calculated beforehand in the DFT code, with the same PAW files. A threshold shift is the vacuum step of a blank, which is the same stack with a layer of HfO₂, less this stack's.", "check_against_measurements": "This method missed its check: for six elements, differences between mean shifts were 0.32 V off, where 0.25 was allowed and predicting no change gives 0.44. That supports a large change's direction, and not its size. The other quantities are unchecked. No measured shift was compared for Mo. No measured shift was compared for Nb.", "limits": "There is no silicon channel, gate metal or fixed charge, and the layer was put at the interface by hand. The potentials have no explicit long-range electrostatics. PET-MAD's energies favour large dipoles more than r²SCAN's do, so it probably exaggerates differences between layers. The slab's free faces can set its gap. The melt's height is fixed by an assumed volume for each oxide, which the added thickness mostly repeats.", "note": "This is one small glass. Its step scatters from glass to glass by 0.6 to 1.2 V, depending on the layer, so only the mean of many is a prediction. A state's shares are as the DFT code divides it among the atoms, and another division would give other shares.", "zero_of_the_shifts": "The blank only adds HfO₂ to HfO₂, which should shift nothing, yet its vacuum step lies 0.26 ± 0.05 V from that of the stack with no layer, for an unknown cause. So the zero of these shifts is unsure by about that much, and those from the blank were mostly more negative than the measured ones. This layer's mean shift is negative from the blank and positive from the stack with no layer, so the calculation doesn't show which way it moves a threshold.", "threshold_shift_of_all_cells_V": {"mean": -0.178, "standard_error": 0.065, "cells": 124, "mean_from_the_stack_with_no_layer": 0.084}, "r2SCAN": {"vacuum_step_hafnia_less_silica_eV": -1.388, "slab_gap_eV": 2.964, "highest_filled_state_shares": {"O": 0.96, "Si": 0.0, "Hf": 0.04, "Nb": 0.0, "Mo": 0.0}, "lowest_empty_state_shares": {"O": 0.38, "Si": 0.01, "Hf": 0.03, "Nb": 0.08, "Mo": 0.5}, "threshold_shift_V": -0.47, "largest_force_left_eV_per_angstrom": 0.078, "dopants": {"Mo": {"effective_coordination_number": 3.83, "oxygen_bond_angstrom": 1.773, "share_of_its_oxygens_on_Si": 0.12, "share_of_its_oxygens_on_Hf": 0.38}, "Nb": {"effective_coordination_number": 4.31, "oxygen_bond_angstrom": 1.89, "share_of_its_oxygens_on_Si": 0.3, "share_of_its_oxygens_on_Hf": 0.3}}, "Si_O_Si_bridges": 44, "oxygens_on_one_Si": 8, "O_O_bonds": 0}, "structure_from_the_learned_potentials": {"cell_angstrom": [10.5, 10.5, 30.0], "elements": "O O Si O Si O O O O O Si Si O O O O O O O Si O O Si O O O O O Si O O O O Si O Si O Si O O Si O O O Si O O O Si O Si Si Si Si Si O O O O O O O O O Si Si Si Si O Si O Si Hf O O O Hf Hf O O O O O O Hf Hf O O O O O O O O O O O O O O O Hf Hf O O Hf Hf O O Hf Hf O O O Hf O O Hf Hf Hf O Hf O O O O O Hf O O Hf Hf O Hf O O O O Hf Hf O O Hf Hf O O Nb O O O O O O Nb O O O Nb O Mo Nb O O O Nb Nb O O O Mo O O O", "tags": "00010011011110000011101100110101000001010110010010111111110011111000000011221221212122212111122122222211211112222122112211212112221121111212111211111111111111111111111111111", "positions_angstrom": [[3.497, 2.172, 6.23], [4.709, 10.22, 8.557], [0.591, 2.062, 8.592], [7.344, 2.538, 9.201], [2.102, 1.363, 6.24], [1.678, 7.81, 5.132], [0.948, 2.133, 10.12], [2.883, 3.032, 11.514], [9.574, 1.588, 8.248], [8.724, 0.99, 10.65], [6.003, 3.402, 9.17], [9.74, 4.987, 11.488], [5.367, 3.8, 10.614], [1.025, 2.388, 5.575], [9.637, 4.157, 6.323], [4.038, 8.484, 5.784], [7.383, 0.137, 8.199], [5.687, 0.768, 6.39], [5.221, 7.038, 10.461], [3.914, 4.284, 11.197], [9.735, 6.13, 10.355], [10.448, 8.305, 8.865], [4.792, 10.258, 10.2], [8.917, 3.593, 11.236], [1.365, 6.654, 7.513], [8.922, 6.267, 7.944], [7.84, 7.824, 9.695], [2.362, 7.591, 9.754], [2.509, 8.99, 5.89], [1.375, 7.133, 14.089], [2.26, 10.498, 5.365], [9.429, 8.159, 13.526], [4.19, 7.248, 8.161], [8.236, 1.189, 9.067], [9.948, 6.637, 5.597], [6.011, 10.142, 7.531], [7.526, 5.428, 5.903], [3.809, 6.799, 9.65], [5.747, 3.474, 6.305], [6.078, 9.402, 10.718], [4.978, 2.168, 6.844], [9.149, 5.662, 12.822], [0.792, 4.496, 11.612], [4.911, 2.234, 8.488], [9.001, 5.64, 6.452], [7.225, 7.449, 12.188], [5.216, 6.1, 6.265], [1.629, 1.094, 7.789], [1.259, 2.94, 11.477], [0.963, 3.523, 7.952], [6.602, 7.872, 10.758], [9.255, 7.176, 9.214], [0.526, 8.414, 13.639], [2.813, 9.183, 12.19], [8.312, 6.965, 13.302], [3.394, 5.267, 10.001], [3.953, 5.112, 12.592], [0.207, 2.075, 12.41], [6.573, 4.87, 8.358], [2.074, 9.091, 7.443], [9.557, 8.8, 16.647], [3.382, 9.675, 10.751], [8.233, 1.833, 13.161], [6.244, 0.271, 14.056], [9.14, 2.072, 11.834], [6.244, 4.941, 6.751], [4.938, 7.596, 6.793], [1.471, 7.997, 8.438], [6.199, 8.6, 7.065], [1.042, 6.544, 5.914], [1.518, 5.007, 5.63], [0.704, 3.779, 6.35], [9.748, 9.103, 20.682], [4.653, 2.681, 20.959], [6.319, 6.559, 23.053], [9.819, 4.036, 22.863], [6.334, 3.931, 20.695], [8.069, 5.444, 23.345], [8.064, 9.323, 24.798], [7.362, 0.112, 16.692], [6.319, 4.035, 22.861], [8.099, 5.261, 21.233], [2.818, 6.559, 23.054], [5.836, 4.931, 16.674], [4.568, 5.445, 23.345], [1.067, 0.196, 23.33], [8.072, 6.884, 24.865], [7.987, 2.801, 20.486], [9.818, 1.316, 23.045], [9.808, 0.014, 19.1], [7.85, 7.956, 20.486], [4.376, 6.565, 15.116], [6.158, 8.566, 15.644], [4.566, 9.324, 24.802], [4.568, 6.884, 24.868], [1.073, 10.448, 21.101], [6.316, 9.287, 22.849], [4.566, 4.07, 24.814], [9.818, 6.562, 23.043], [4.566, 1.628, 24.859], [9.819, 9.29, 22.847], [6.319, 8.034, 24.435], [4.468, 6.482, 19.377], [4.586, 10.491, 21.215], [2.818, 9.285, 22.848], [8.253, 6.36, 19.31], [9.644, 3.785, 20.793], [1.163, 5.165, 21.176], [3.293, 10.385, 13.228], [1.067, 5.444, 23.344], [9.819, 8.032, 24.43], [1.069, 4.07, 24.816], [1.068, 1.628, 24.861], [1.272, 6.101, 17.4], [2.818, 8.033, 24.436], [2.817, 1.311, 23.043], [2.369, 1.579, 15.165], [4.557, 1.24, 19.487], [9.818, 2.778, 24.443], [6.318, 2.777, 24.441], [2.932, 10.334, 19.243], [1.246, 1.022, 19.388], [8.067, 4.07, 24.817], [1.033, 7.956, 21.033], [2.816, 4.035, 22.86], [4.742, 7.945, 20.74], [0.975, 0.449, 17.29], [4.566, 0.195, 23.329], [1.063, 6.883, 24.865], [6.318, 1.312, 23.047], [5.399, 9.652, 17.096], [2.834, 3.798, 20.692], [8.068, 1.628, 24.863], [2.844, 8.972, 20.744], [7.757, 6.762, 17.397], [4.437, 5.209, 21.154], [5.201, 7.649, 17.81], [1.067, 9.323, 24.801], [1.049, 6.454, 19.544], [8.068, 0.198, 23.33], [8.086, 10.344, 21.259], [6.33, 5.534, 19.395], [6.377, 9.285, 20.79], [2.818, 2.777, 24.439], [2.875, 5.045, 19.074], [9.824, 5.054, 19.243], [6.396, 6.781, 16.161], [4.812, 1.185, 17.254], [2.113, 4.87, 14.994], [6.838, 2.661, 15.709], [0.758, 3.407, 17.078], [2.729, 7.589, 19.248], [3.567, 3.632, 16.88], [4.838, 1.025, 13.016], [9.913, 7.64, 19.209], [3.431, 9.659, 16.232], [1.192, 9.026, 12.264], [3.154, 6.279, 13.875], [4.662, 2.575, 13.724], [1.937, 4.58, 16.762], [7.676, 1.265, 14.914], [9.422, 1.052, 15.608], [5.037, 1.112, 11.092], [0.781, 2.633, 20.516], [9.263, 10.378, 17.18], [5.358, 3.137, 16.974], [5.948, 10.154, 19.024], [7.499, 6.503, 14.612], [3.483, 7.799, 12.675], [1.978, 0.08, 15.798], [2.843, 2.313, 19.218], [0.845, 9.631, 14.717], [5.799, 2.971, 18.776]]}, "structure_after_r2SCAN": {"cell_angstrom": [10.5, 10.5, 30.0], "elements": "O O Si O Si O O O O O Si Si O O O O O O O Si O O Si O O O O O Si O O O O Si O Si O Si O O Si O O O Si O O O Si O Si Si Si Si Si O O O O O O O O O Si Si Si Si O Si O Si Hf O O O Hf Hf O O O O O O Hf Hf O O O O O O O O O O O O O O O Hf Hf O O Hf Hf O O Hf Hf O O O Hf O O Hf Hf Hf O Hf O O O O O Hf O O Hf Hf O Hf O O O O Hf Hf O O Hf Hf O O Nb O O O O O O Nb O O O Nb O Mo Nb O O O Nb Nb O O O Mo O O O", "tags": "00010011011110000011101100110101000001010110010010111111110011111000000011221221212122212111122122222211211112222122112211212112221121111212111211111111111111111111111111111", "positions_angstrom": [[3.497, 2.172, 6.23], [4.709, 10.22, 8.557], [0.591, 2.062, 8.592], [7.339, 2.536, 9.21], [2.102, 1.363, 6.24], [1.678, 7.81, 5.132], [0.974, 2.148, 10.113], [2.907, 3.026, 11.52], [9.574, 1.588, 8.248], [8.754, 0.989, 10.63], [6.0, 3.403, 9.169], [9.78, 5.013, 11.468], [5.367, 3.823, 10.611], [1.025, 2.388, 5.575], [9.637, 4.157, 6.323], [4.038, 8.484, 5.784], [7.383, 0.137, 8.199], [5.687, 0.768, 6.39], [5.205, 7.034, 10.448], [3.909, 4.309, 11.184], [9.77, 6.163, 10.347], [10.448, 8.305, 8.865], [4.814, 10.281, 10.192], [8.975, 3.624, 11.156], [1.365, 6.654, 7.513], [8.922, 6.267, 7.944], [7.83, 7.821, 9.656], [2.363, 7.597, 9.753], [2.509, 8.99, 5.89], [1.321, 7.258, 14.015], [2.26, 10.498, 5.365], [9.404, 8.236, 13.346], [4.19, 7.248, 8.161], [8.236, 1.189, 9.067], [9.948, 6.637, 5.597], [6.011, 10.142, 7.531], [7.526, 5.428, 5.903], [3.798, 6.794, 9.641], [5.747, 3.474, 6.305], [6.085, 9.402, 10.695], [4.978, 2.168, 6.844], [9.168, 5.676, 12.799], [0.831, 4.517, 11.614], [4.911, 2.234, 8.488], [9.001, 5.64, 6.452], [7.21, 7.405, 12.124], [5.216, 6.1, 6.265], [1.629, 1.094, 7.789], [1.277, 2.952, 11.474], [0.963, 3.523, 7.952], [6.591, 7.867, 10.716], [9.257, 7.187, 9.204], [0.486, 8.522, 13.494], [2.8, 9.262, 12.15], [8.329, 7.001, 13.224], [3.382, 5.254, 9.959], [3.894, 5.178, 12.549], [0.208, 2.095, 12.391], [6.573, 4.87, 8.358], [2.074, 9.091, 7.443], [9.645, 8.891, 16.434], [3.39, 9.731, 10.719], [8.178, 1.912, 13.041], [6.136, 0.382, 13.954], [9.159, 2.108, 11.776], [6.244, 4.941, 6.751], [4.938, 7.596, 6.793], [1.471, 7.997, 8.438], [6.199, 8.6, 7.065], [1.042, 6.544, 5.914], [1.518, 5.007, 5.63], [0.704, 3.779, 6.35], [9.622, 9.384, 20.485], [4.538, 2.952, 20.739], [6.19, 6.852, 22.832], [9.69, 4.329, 22.642], [6.217, 4.184, 20.483], [7.94, 5.737, 23.124], [7.936, 9.616, 24.578], [7.34, 0.133, 16.478], [6.19, 4.328, 22.64], [7.968, 5.538, 21.021], [2.69, 6.852, 22.834], [5.936, 5.072, 16.421], [4.439, 5.738, 23.124], [0.938, 0.49, 23.11], [7.943, 7.177, 24.644], [7.879, 3.078, 20.303], [9.689, 1.609, 22.824], [9.733, 0.228, 18.867], [7.725, 8.226, 20.318], [4.254, 6.637, 15.092], [5.953, 8.699, 15.374], [4.437, 9.617, 24.582], [4.44, 7.176, 24.647], [0.96, 10.747, 20.874], [6.187, 9.58, 22.629], [4.438, 4.363, 24.593], [9.69, 6.855, 22.822], [4.438, 1.921, 24.639], [9.69, 9.583, 22.627], [6.19, 8.327, 24.215], [4.343, 6.74, 19.186], [4.471, 10.778, 20.993], [2.69, 9.578, 22.628], [8.114, 6.637, 19.139], [9.537, 4.062, 20.58], [1.04, 5.443, 20.953], [3.202, 10.501, 13.186], [0.939, 5.737, 23.123], [9.69, 8.325, 24.209], [0.94, 4.364, 24.595], [0.939, 1.921, 24.641], [1.138, 6.304, 17.219], [2.69, 8.326, 24.215], [2.689, 1.604, 22.823], [2.302, 1.8, 14.978], [4.457, 1.488, 19.26], [9.69, 3.071, 24.222], [6.189, 3.07, 24.221], [2.817, 10.588, 19.016], [1.144, 1.292, 19.138], [7.938, 4.363, 24.597], [0.91, 8.244, 20.823], [2.688, 4.328, 22.639], [4.623, 8.22, 20.523], [0.919, 0.61, 17.055], [4.438, 0.488, 23.108], [0.935, 7.176, 24.644], [6.189, 1.604, 22.826], [5.309, 9.832, 16.858], [2.708, 4.048, 20.476], [7.939, 1.921, 24.643], [2.721, 9.245, 20.528], [7.614, 7.165, 17.277], [4.292, 5.483, 20.935], [5.078, 7.871, 17.615], [0.938, 9.616, 24.581], [0.9, 6.736, 19.332], [7.939, 0.491, 23.109], [7.96, 10.634, 21.031], [6.196, 5.773, 19.177], [6.259, 9.558, 20.578], [2.689, 3.07, 24.218], [2.754, 5.268, 18.827], [9.681, 5.335, 19.035], [6.306, 6.97, 16.0], [4.778, 1.396, 16.992], [1.991, 4.973, 14.92], [6.894, 2.786, 15.596], [0.781, 3.546, 17.123], [2.602, 7.83, 19.059], [3.587, 3.922, 16.733], [4.754, 1.167, 12.956], [9.771, 7.916, 19.025], [3.339, 9.864, 16.049], [1.184, 9.075, 12.117], [3.068, 6.36, 13.814], [4.696, 2.724, 13.687], [1.886, 4.771, 16.712], [7.621, 1.359, 14.784], [9.383, 1.142, 15.421], [5.081, 1.149, 11.051], [0.666, 2.915, 20.268], [9.248, 10.447, 16.963], [5.342, 3.324, 16.763], [5.813, 10.377, 18.798], [7.533, 6.639, 14.566], [3.486, 7.898, 12.662], [1.905, 0.272, 15.548], [2.752, 2.558, 19.016], [0.758, 9.81, 14.49], [5.736, 3.174, 18.575]]}, "run_times": ["melt and quench of 2 cells with the learned potential PET-MAD, 64 runs (173 atoms): 2,499 to 8,274 s each on 4 vCPUs (AMD EPYC, Intel Xeon).", "r²SCAN relaxation, 127 runs (173 atoms): 129 to 1,338 s each on 16 vCPUs (AMD EPYC, Intel Xeon).", "HSE06 single point, 4 runs (173 atoms): 445 to 1,099 s each on 16 vCPUs (AMD EPYC, Intel Xeon)."]}